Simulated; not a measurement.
{"subject": "Diffusion of Nb in place of Si, with one Si vacancy, along the (110) twin boundary of NiSi (MnP type)", "series": ["Vacancies, alone or with a guest, diffusing along the (110) twin boundary of NiSi (MnP type), in which the moving element changes", "Diffusion of Nb in place of Si, with one Si vacancy, along grain boundaries of NiSi (MnP type), in which the boundary changes"], "method": "Plane-wave PAW r²SCAN, at a cutoff of 480 eV, with no spin–orbit coupling, zero-point energy, tunnelling or entropy. The periodic cell has 144 sites and one defect, 8.3 Å from its images. Its size is fixed, as are the atoms at its second boundary, 12.5 Å away. The perfect crystal's cell has 96 sites, and meshes that are about as dense. A learned potential proposed the defect's forms and the hops between them, some of several atoms at once, within about 4.5 Å of the boundary. An optimiser of ours then relaxed on r²SCAN's forces the forms that might be lowest, and the forms and saddles of the lowest routes, aiming at 0.03 eV/Å, on 6 k-points and with a Gaussian smearing of 0.25 eV. Those runs had no spin. It passed by those of the host's hops that the potential, corrected by the case's DFT results, put about 0.3 eV or more under their route's top. Hops in which atoms pass from site to site in a ring round the cell, or that take an antisite about half its width from the rest of the defect, were left out. Each relaxed hop was traced from end to end, in steps that move no atom by more than about 1 Å, so a short one may have no points but its ends and its top. No frequencies were calculated. Each energy is a single point on 36 k-points, with a search for lower electronic states, extrapolated from a smearing of 0.15 eV. There the program solves a few k-points and interpolates to the rest, and the search's trials take a coarser mesh. The other methods are such single points on r²SCAN's deciding structures, on 36 k-points, scaled to their own volume of NiSi: PBEsol (360 eV, lengths × 0.9978) and RPBE (360 eV, lengths × 1.0162). Lengths, charges and moments are r²SCAN's. A route is a chain of hops that carries Nb on without end, at least partly along the named direction, and its migration barrier is its highest point over that defect's lowest form. A guest and its vacancy or extra atom travel together, within about half the cell's width, so routes on which they part are left out. Of the host's atoms only Si was sent from site to site, so forms and routes with antisites weren't sought, though any that turned up count. They could raise or lower the barrier. Each migration barrier counts from the lowest state in its own cell, so where the boundary binds the mover it can have a higher one than the crystal and still carry more.", "known_errors": "In random cases without a gap, a second search, twice as hard and on another potential, changed the easiest direction's value by 0.03 eV on average (2% of the mean value), and by over 0.1 eV in 4 of 32, and the other direction's by 0.02 eV on average (1% of the mean value), and by over 0.1 eV in 3 of 32. In tests, mostly of metals' grain boundaries, a new search in a cell of about twice the area changed the easiest direction's value by 0.15 eV on average (8% of the mean value), and by over 0.1 eV in 7 of 12, and the other direction's by 0.13 eV on average (6% of the mean value), and by over 0.1 eV in 3 of 11. One ordered boundary or interface at 0 K isn't a real one, which is more disordered and has many routes. ", "lab_check": "Too few measurements could be compared to pass or fail our migration barriers in conducting compounds. The mean error of r²SCAN was 1.56 eV for 3 loosely measured activation energies of guests in films of TiN (205% of their size, with all of ours too high). Such measurements disagree widely, and a film may have open gaps between its grains.", "clean_boundary": {"method": "r²SCAN", "crystal": "MnP type", "disorientation_deg": 66.63, "energy_J_m2": 0.647, "excess_volume_A": -0.05, "work_of_separation_J_m2": 3.24, "roomiest_hole_radius_A": 1.94, "roomiest_hole_radius_in_the_bulk_A": 1.93, "repeat_in_coincidence_cells": 1, "found_by": "A search of 999 trials on interatomic potentials, ranked by the learned PET-MAD, varied the grains' slide, the boundary's number of atoms and its repeat, at the crystal's composition. r²SCAN relaxed the lowest candidates, and this is the lowest of those that ended soundly, or the simplest that ties with it."}, "in_the_perfect_crystal": [{"defect": "Nb in place of Si, with one Si vacancy", "searched": {"PET-MAD": {"starts": 53, "forms": 32, "paths": 228}, "r²SCAN": {"forms": 8, "paths": 5, "further_tops_looked_at": 7}}, "forms": [{"form": "A", "Nb": {"neighbours_A": {"Ni": [2.53, 2.65, 2.7, 2.86, 2.96, 3.13, 3.14], "Si": [2.6, 2.71, 2.76, 2.89, 2.94]}, "next_atom_beyond_those_A": 3.29, "Voronoi_volume_A3": 16.5, "from_the_nearest_Si_site_A": 1.35, "Bader_charge_e": 1.25}, "emptiest_Si_site_before_it_was_emptied": {"neighbours_A": {"Ni": [2.26, 2.31, 2.31, 2.36, 2.39, 2.39], "Si": [2.65, 2.65]}, "next_atom_beyond_those_A": 3.16, "Voronoi_volume_A3": 12.3}, "nearest_atom_to_that_site_now_A": 1.54, "Nb_to_that_A": 1.54, "host_atoms_well_off_their_sites": 2, "over_the_lowest_form_eV": {"r²SCAN": 0.0}}, {"form": "B", "Nb": {"neighbours_A": {"Ni": [2.45, 2.49, 2.51, 2.67, 2.68, 2.77, 2.97], "Si": [2.59, 2.76, 2.79, 2.89, 2.89, 3.06]}, "next_atom_beyond_those_A": 3.23, "Voronoi_volume_A3": 14.0, "from_the_nearest_Si_site_A": 0.61, "Bader_charge_e": 1.27}, "emptiest_Si_site_before_it_was_emptied": {"neighbours_A": {"Ni": [2.26, 2.31, 2.31, 2.36, 2.39, 2.39], "Si": [2.65, 2.65]}, "next_atom_beyond_those_A": 3.16, "Voronoi_volume_A3": 12.3}, "nearest_atom_to_that_site_now_A": 1.59, "Nb_to_that_A": 4.04, "over_the_lowest_form_eV": {"r²SCAN": 0.02}}, {"form": "C", "Nb": {"neighbours_A": {"Ni": [2.32, 2.37, 2.47, 2.63, 2.64], "Si": [2.63, 2.78]}, "next_atom_beyond_those_A": 2.96, "Voronoi_volume_A3": 15.3, "from_the_nearest_Si_site_A": 0.65, "Bader_charge_e": 1.29}, "emptiest_Si_site_before_it_was_emptied": {"neighbours_A": {"Ni": [2.26, 2.31, 2.31, 2.36, 2.39, 2.39], "Si": [2.65, 2.65]}, "next_atom_beyond_those_A": 3.16, "Voronoi_volume_A3": 12.3}, "nearest_atom_to_that_site_now_A": 2.04, "Nb_to_that_A": 2.04, "over_the_lowest_form_eV": {"r²SCAN": 0.07}}, {"form": "D", "Nb": {"neighbours_A": {"Si": [2.51, 2.7, 2.79, 2.89], "Ni": [2.51, 2.56, 2.59, 2.79, 2.95, 3.03, 3.1]}, "next_atom_beyond_those_A": 3.17, "Voronoi_volume_A3": 15.6, "from_the_nearest_Si_site_A": 0.97, "Bader_charge_e": 1.24}, "emptiest_Si_site_before_it_was_emptied": {"neighbours_A": {"Ni": [2.26, 2.31, 2.31, 2.36, 2.39, 2.39], "Si": [2.65, 2.65]}, "next_atom_beyond_those_A": 3.16, "Voronoi_volume_A3": 12.3}, "nearest_atom_to_that_site_now_A": 1.65, "Nb_to_that_A": 2.35, "host_atoms_well_off_their_sites": 1, "over_the_lowest_form_eV": {"r²SCAN": 0.11}}, {"form": "E", "Nb": {"neighbours_A": {"Si": [2.5, 2.69, 2.83, 2.86, 2.87], "Ni": [2.53, 2.53, 2.71, 2.78, 2.95, 2.97, 3.01]}, "next_atom_beyond_those_A": 3.17, "Voronoi_volume_A3": 15.2, "from_the_nearest_Si_site_A": 0.9, "Bader_charge_e": 1.24}, "emptiest_Si_site_before_it_was_emptied": {"neighbours_A": {"Ni": [2.26, 2.31, 2.31, 2.36, 2.39, 2.39], "Si": [2.65, 2.65]}, "next_atom_beyond_those_A": 3.16, "Voronoi_volume_A3": 12.3}, "nearest_atom_to_that_site_now_A": 2.16, "Nb_to_that_A": 4.93, "host_atoms_well_off_their_sites": 1, "over_the_lowest_form_eV": {"r²SCAN": 0.61}}], "main_hops": [{"hop": 1, "between_forms": ["A", "C"], "atoms_that_move_A": [["Ni", 1.61], ["Nb", 1.09], ["Si", 0.91]], "Nb_at_the_top": {"neighbours_A": {"Ni": [2.45, 2.52, 2.55, 2.71, 2.82, 3.05], "Si": [2.64, 2.79, 2.82, 3.06]}, "next_atom_beyond_those_A": 3.22, "Voronoi_volume_A3": 16.0, "Bader_charge_e": 1.28}, "top_over_its_two_ends_eV": {"r²SCAN": [0.4, 0.32]}, "top_over_the_lowest_form_eV": {"r²SCAN": 0.4}}, {"hop": 2, "between_forms": ["D", "E"], "atoms_that_move_A": [["Si", 2.08]], "Si_at_the_top": {"neighbours_A": {"Ni": [2.14, 2.14]}, "next_atom_beyond_those_A": 2.48, "Voronoi_volume_A3": 14.1, "Bader_charge_e": 0.66}, "top_over_its_two_ends_eV": {"r²SCAN": [1.02, 0.53]}, "top_over_the_lowest_form_eV": {"r²SCAN": 1.13}}], "lowest_route_in_any_direction": {"hops_in_a_repeat": 24, "repeat_A": 3.35, "highest_hop": 2, "migration_barrier_eV": {"r²SCAN": 1.13, "PBEsol": 1.09, "RPBE": 1.04}}}], "at_the_boundary": [{"defect": "Nb in place of Si, with one Si vacancy", "searched": {"PET-MAD": {"starts": 146, "forms": 185, "paths": 782}, "r²SCAN": {"forms": 40, "paths": 27, "further_tops_looked_at": 17}}, "forms": [{"form": "A", "Nb": {"height_A": 0.1, "neighbours_A": {"Ni": [2.42, 2.53, 2.56, 2.7, 2.72, 2.75, 2.82, 2.86, 2.95], "Si": [2.65, 2.86, 2.97, 3.08]}, "next_atom_beyond_those_A": 3.64, "Voronoi_volume_A3": 14.9, "from_the_nearest_Si_site_A": 0.64, "Bader_charge_e": 1.27}, "emptiest_Si_site_before_it_was_emptied": {"height_A": 0.97, "neighbours_A": {"Ni": [2.28, 2.29, 2.29, 2.31, 2.33], "Si": [2.5, 2.54, 2.6]}, "next_atom_beyond_those_A": 3.17, "Voronoi_volume_A3": 12.1}, "nearest_atom_to_that_site_now_A": 1.87, "Nb_to_that_A": 1.87, "over_the_lowest_form_eV": {"r²SCAN": 0.0}}, {"form": "B", "Nb": {"height_A": 0.37, "neighbours_A": {"Si": [2.39, 2.46, 2.54, 2.73], "Ni": [2.71, 2.71, 2.9, 2.99, 2.99, 3.01, 3.01]}, "next_atom_beyond_those_A": 3.07, "Voronoi_volume_A3": 14.9, "from_the_nearest_Si_site_A": 1.04, "Bader_charge_e": 0.97}, "emptiest_Si_site_before_it_was_emptied": {"height_A": 0.97, "neighbours_A": {"Ni": [2.28, 2.29, 2.29, 2.31, 2.33], "Si": [2.5, 2.54, 2.6]}, "next_atom_beyond_those_A": 3.17, "Voronoi_volume_A3": 12.1}, "nearest_atom_to_that_site_now_A": 1.12, "Nb_to_that_A": 3.56, "host_atoms_well_off_their_sites": 1, "over_the_lowest_form_eV": {"r²SCAN": 0.01}}, {"form": "C", "Nb": {"height_A": 1.32, "neighbours_A": {"Ni": [2.5, 2.53, 2.57, 2.71, 2.8, 2.83, 2.9], "Si": [2.58, 2.64, 2.66, 2.95, 2.96, 3.08]}, "next_atom_beyond_those_A": 3.65, "Voronoi_volume_A3": 14.2, "from_the_nearest_Si_site_A": 0.96, "Bader_charge_e": 1.17}, "emptiest_Si_site_before_it_was_emptied": {"height_A": 0.97, "neighbours_A": {"Ni": [2.28, 2.29, 2.29, 2.31, 2.33], "Si": [2.5, 2.54, 2.6]}, "next_atom_beyond_those_A": 3.17, "Voronoi_volume_A3": 12.1}, "nearest_atom_to_that_site_now_A": 1.03, "Nb_to_that_A": 2.51, "host_atoms_well_off_their_sites": 1, "over_the_lowest_form_eV": {"r²SCAN": 0.08}}, {"form": "D", "Nb": {"height_A": 0.43, "neighbours_A": {"Ni": [2.39, 2.46, 2.58, 2.58, 2.59, 2.62, 2.85], "Si": [2.57, 2.61]}, "next_atom_beyond_those_A": 3.12, "Voronoi_volume_A3": 14.3, "from_the_nearest_Si_site_A": 0.23, "Bader_charge_e": 1.24}, "emptiest_Si_site_before_it_was_emptied": {"height_A": 0.97, "neighbours_A": {"Ni": [2.28, 2.29, 2.29, 2.31, 2.33], "Si": [2.5, 2.54, 2.6]}, "next_atom_beyond_those_A": 3.17, "Voronoi_volume_A3": 12.1}, "nearest_atom_to_that_site_now_A": 2.14, "Nb_to_that_A": 2.45, "over_the_lowest_form_eV": {"r²SCAN": 0.45}}, {"form": "E", "Nb": {"height_A": 0.58, "neighbours_A": {"Si": [2.58, 2.58, 2.71, 2.83, 2.88], "Ni": [2.6, 2.7, 2.88, 2.89, 2.97, 3.02, 3.12, 3.16]}, "next_atom_beyond_those_A": 3.29, "Voronoi_volume_A3": 15.9, "from_the_nearest_Si_site_A": 1.38, "Bader_charge_e": 1.14}, "emptiest_Si_site_before_it_was_emptied": {"height_A": 0.97, "neighbours_A": {"Ni": [2.28, 2.29, 2.29, 2.31, 2.33], "Si": [2.5, 2.54, 2.6]}, "next_atom_beyond_those_A": 3.17, "Voronoi_volume_A3": 12.1}, "nearest_atom_to_that_site_now_A": 1.57, "Nb_to_that_A": 1.57, "host_atoms_well_off_their_sites": 2, "over_the_lowest_form_eV": {"r²SCAN": 1.5}}, {"form": "F", "Nb": {"height_A": 0.64, "neighbours_A": {"Si": [2.52, 2.62, 2.72, 2.83], "Ni": [2.6, 2.69, 2.84, 2.86, 3.03, 3.06, 3.08]}, "next_atom_beyond_those_A": 3.26, "Voronoi_volume_A3": 16.5, "from_the_nearest_Si_site_A": 1.45, "Bader_charge_e": 1.15}, "emptiest_Si_site_before_it_was_emptied": {"height_A": 0.97, "neighbours_A": {"Ni": [2.28, 2.29, 2.29, 2.31, 2.33], "Si": [2.5, 2.54, 2.6]}, "next_atom_beyond_those_A": 3.17, "Voronoi_volume_A3": 12.1}, "nearest_atom_to_that_site_now_A": 1.47, "Nb_to_that_A": 1.47, "host_atoms_well_off_their_sites": 1, "over_the_lowest_form_eV": {"r²SCAN": 1.66}}], "main_hops": [{"hop": 1, "between_forms": ["F", "D"], "atoms_that_move_A": [["Ni", 1.86], ["Nb", 1.4]], "Nb_at_the_top": {"height_A": 0.73, "neighbours_A": {"Ni": [2.51, 2.51, 2.69, 2.85, 2.86, 2.91, 3.13], "Si": [2.54, 2.72, 2.74, 2.74]}, "next_atom_beyond_those_A": 3.26, "Voronoi_volume_A3": 15.5, "Bader_charge_e": 1.15}, "top_over_its_two_ends_eV": {"r²SCAN": [0.34, 1.55]}, "top_over_the_lowest_form_eV": {"r²SCAN": 2.0}}, {"hop": 2, "between_forms": ["B", "E"], "atoms_that_move_A": [["Si", 2.84], ["Si", 1.81], ["Nb", 0.95]], "Nb_at_the_top": {"height_A": 0.43, "neighbours_A": {"Si": [2.43, 2.44]}, "next_atom_beyond_those_A": 2.69, "Voronoi_volume_A3": 15.8, "Bader_charge_e": 1.06}, "top_over_its_two_ends_eV": {"r²SCAN": [2.0, 0.5]}, "top_over_the_lowest_form_eV": {"r²SCAN": 2.0}}], "lowest_route_along_[001]": {"hops_in_a_repeat": 20, "repeat_A": {"[001]": 5.57, "[1-10]": 6.11}, "highest_hop": 2, "migration_barrier_eV": {"r²SCAN": 2.0, "PBEsol": 2.13, "RPBE": 1.86}}, "lowest_route_along_[1-10]": {"hops_in_a_repeat": 20, "repeat_A": {"[001]": 5.57, "[1-10]": 6.11}, "highest_hop": 2, "migration_barrier_eV": {"r²SCAN": 2.0, "PBEsol": 2.13, "RPBE": 1.86}}}], "result": {"in the perfect crystal": {"migration_barrier_eV": {"r²SCAN": 1.13, "PBEsol": 1.09, "RPBE": 1.04}}, "along [001]": {"migration_barrier_eV": {"r²SCAN": 2.0, "PBEsol": 2.13, "RPBE": 1.86}}, "along [1-10]": {"migration_barrier_eV": {"r²SCAN": 2.0, "PBEsol": 2.13, "RPBE": 1.86}}, "segregation_energy_eV_negative_if_bound": {"r²SCAN": -1.67, "PBEsol": -1.65, "RPBE": -1.52}, "easiest_top_over_the_lowest_state_in_the_perfect_crystal_eV": {"r²SCAN": 0.34, "PBEsol": 0.48, "RPBE": 0.34}, "easiest_direction_less_the_perfect_crystal_eV": {"r²SCAN": 0.87, "PBEsol": 1.04, "RPBE": 0.83}, "agreement": "The methods agree on the sign. In r²SCAN, PBEsol and RPBE the migration barrier is higher along the boundary. They span 0.21 eV, or 20% of the largest.", "with_the_segregation_energy_counted": {"about": "That difference plus the segregation energy is the change in the activation energy of the flux that this defect carries, while it's dilute and in equilibrium with the perfect crystal. A strongly bound one soon fills its sites, and then gains less. Another defect may carry more.", "easiest_direction_less_the_perfect_crystal_eV": {"r²SCAN": -0.8, "PBEsol": -0.61, "RPBE": -0.69}, "agreement": "The methods agree on the sign. In r²SCAN, PBEsol and RPBE that flux has a lower activation energy along the boundary. They span 0.19 eV, or 24% of the largest."}, "log10_rates": {"about": "The common logarithm of (kT/h) exp(−E/kT), per second, with that migration barrier as E. The prefactor is assumed, and entropies and correlation are left out, so it may be off by a few powers of ten. It's for a defect that is already there.", "at_100_C": {"easiest direction": {"r²SCAN": -14.1, "PBEsol": -15.9, "RPBE": -12.2, "spread": 3.7}, "perfect crystal": {"r²SCAN": -2.4, "PBEsol": -1.8, "RPBE": -1.2, "spread": 1.2}}, "at_400_C": {"easiest direction": {"r²SCAN": -1.8, "PBEsol": -2.8, "RPBE": -0.8, "spread": 2.0}, "perfect crystal": {"r²SCAN": 4.7, "PBEsol": 5.0, "RPBE": 5.4, "spread": 0.7}}}}, "structures": {"of": "Nb in place of Si, with one Si vacancy, at the boundary, relaxed in r²SCAN", "cell_A": [[5.5689, 6.1081, 0.0], [-5.5689, 6.1081, 0.0], [0.0, 0.0, 25.0817]], "boundary_at_z_A": 12.54, "symbols": "Ni Ni Ni Ni Ni Ni Ni Ni Ni Ni Ni Ni Si Si Si Si Si Si Si Si Si Si Si Si Ni Ni Ni Ni Ni Ni Ni Ni Ni Ni Ni Ni Ni Ni Ni Ni Ni Ni Ni Ni Ni Ni Ni Ni Ni Ni Ni Ni Ni Ni Ni Ni Ni Ni Ni Ni Ni Ni Ni Ni Ni Ni Ni Ni Ni Ni Ni Ni Ni Ni Ni Ni Ni Ni Ni Ni Ni Ni Ni Ni Si Si Si Si Si Si Si Si Si Si Si Si Si Si Si Si Si Si Si Si Si Si Si Si Si Si Si Si Si Si Si Si Si Si Si Si Si Si Si Si Si Si Si Si Si Si Si Si Si Si Si Si Si Si Si Si Si Si Nb", "lowest_form_A": [[5.26, 5.53, 0.01], [3.11, 4.83, 1.3], [0.39, 1.62, 1.34], [3.17, 4.68, 23.75], [0.33, 1.78, 23.78], [2.47, 2.48, 25.08], [5.26, 11.64, 0.01], [3.11, 10.94, 1.3], [0.39, 7.73, 1.34], [3.17, 10.78, 23.75], [0.33, 7.89, 23.78], [2.47, 8.59, 25.08], [4.61, 3.31, 0.41], [3.81, 0.9, 0.97], [0.95, 5.47, 1.93], [3.74, 2.42, 23.15], [1.02, 3.96, 24.11], [1.82, 0.26, 24.67], [4.61, 9.42, 0.41], [3.81, 7.01, 0.97], [0.95, 11.58, 1.93], [3.74, 8.52, 23.15], [1.02, 10.06, 24.11], [1.82, 6.37, 24.67], [5.23, 3.76, 2.74], [2.46, 0.79, 2.87], [0.35, 5.91, 4.17], [3.13, 2.93, 4.2], [5.23, 1.95, 5.53], [2.46, 5.07, 5.58], [0.34, 4.07, 6.97], [3.13, 1.07, 7.02], [5.24, 0.09, 8.37], [2.45, 3.22, 8.39], [0.38, 2.26, 9.74], [3.16, 5.43, 9.76], [2.45, 1.31, 11.23], [5.16, 4.29, 11.26], [3.18, 3.34, 12.6], [0.29, 0.55, 12.57], [2.49, 1.23, 13.87], [5.16, 4.46, 13.87], [0.35, 2.37, 15.26], [3.1, 5.31, 15.36], [5.21, 0.21, 16.73], [2.41, 3.21, 16.73], [0.34, 4.17, 18.05], [3.11, 1.04, 18.14], [5.23, 2.04, 19.5], [2.44, 5.02, 19.53], [0.34, 6.0, 20.88], [3.12, 2.87, 20.91], [5.24, 3.85, 22.21], [2.44, 0.71, 22.35], [5.22, 9.86, 2.74], [2.46, 6.9, 2.87], [0.35, 12.02, 4.17], [3.13, 9.04, 4.21], [5.24, 8.06, 5.55], [2.46, 11.18, 5.6], [0.34, 10.16, 6.98], [3.14, 7.18, 7.0], [5.25, 6.22, 8.34], [2.45, 9.32, 8.42], [0.3, 8.37, 9.63], [3.12, 11.48, 9.82], [2.36, 7.69, 11.03], [5.33, 10.34, 11.29], [3.07, 9.71, 12.52], [0.48, 6.67, 12.54], [2.38, 7.53, 14.1], [5.18, 10.58, 13.84], [0.31, 8.48, 15.33], [3.11, 11.47, 15.41], [5.23, 6.34, 16.7], [2.44, 9.28, 16.71], [0.33, 10.26, 18.07], [3.13, 7.16, 18.15], [5.23, 8.15, 19.51], [2.44, 11.13, 19.54], [0.34, 12.11, 20.88], [3.13, 8.98, 20.91], [5.24, 9.96, 22.21], [2.44, 6.82, 22.35], [1.89, 3.08, 2.24], [4.67, 1.52, 3.28], [3.72, 5.16, 3.64], [0.94, 3.65, 4.66], [1.86, 1.22, 5.1], [4.66, 5.77, 6.08], [3.71, 3.34, 6.47], [0.94, 1.82, 7.47], [1.85, 5.48, 7.89], [4.62, 3.99, 8.9], [3.67, 1.49, 9.27], [0.95, 6.04, 10.35], [1.98, 3.68, 10.7], [4.63, 2.02, 11.55], [1.0, 2.82, 12.96], [4.72, 0.6, 14.45], [3.66, 3.03, 14.81], [0.92, 4.64, 15.69], [1.85, 0.97, 16.18], [4.59, 2.47, 17.22], [3.7, 4.92, 17.59], [0.92, 0.32, 18.61], [1.84, 2.76, 18.99], [4.64, 4.29, 19.98], [3.72, 0.61, 20.43], [0.94, 2.12, 21.44], [1.88, 4.59, 21.8], [4.67, 0.03, 22.84], [1.9, 9.19, 2.24], [4.67, 7.64, 3.28], [3.72, 11.27, 3.65], [0.95, 9.77, 4.67], [1.86, 7.33, 5.1], [4.66, 11.9, 6.1], [3.71, 9.45, 6.5], [0.94, 7.9, 7.45], [1.86, 11.58, 7.9], [4.68, 10.1, 8.96], [3.76, 7.64, 9.25], [0.83, 12.17, 10.35], [1.76, 9.86, 10.62], [4.51, 8.15, 11.61], [3.87, 11.89, 12.17], [0.95, 8.91, 13.0], [1.76, 11.31, 13.5], [4.58, 6.77, 14.46], [3.71, 9.22, 14.79], [0.89, 10.72, 15.81], [1.83, 7.01, 16.24], [4.64, 8.57, 17.2], [3.7, 10.99, 17.62], [0.92, 6.43, 18.62], [1.85, 8.87, 19.0], [4.64, 10.4, 19.97], [3.72, 6.72, 20.44], [0.93, 8.22, 21.45], [1.88, 10.7, 21.8], [4.67, 6.14, 22.84], [3.19, 5.76, 12.44]], "top_of_the_easiest_route_A": [[5.26, 5.53, 0.01], [3.11, 4.83, 1.3], [0.39, 1.62, 1.34], [3.17, 4.68, 23.75], [0.33, 1.78, 23.78], [2.47, 2.48, 25.08], [5.26, 11.64, 0.01], [3.11, 10.94, 1.3], [0.39, 7.73, 1.34], [3.17, 10.78, 23.75], [0.33, 7.89, 23.78], [2.47, 8.59, 25.08], [4.61, 3.31, 0.41], [3.81, 0.9, 0.97], [0.95, 5.47, 1.93], [3.74, 2.42, 23.15], [1.02, 3.96, 24.11], [1.82, 0.26, 24.67], [4.61, 9.42, 0.41], [3.81, 7.01, 0.97], [0.95, 11.58, 1.93], [3.74, 8.52, 23.15], [1.02, 10.06, 24.11], [1.82, 6.37, 24.67], [5.22, 3.77, 2.74], [2.46, 0.8, 2.87], [0.35, 5.94, 4.17], [3.14, 2.96, 4.21], [5.23, 1.98, 5.56], [2.46, 5.11, 5.6], [0.36, 4.12, 6.94], [3.14, 1.14, 7.07], [5.21, 0.19, 8.31], [2.46, 3.29, 8.4], [0.31, 2.28, 9.67], [3.09, 5.42, 9.86], [2.38, 1.48, 11.26], [5.3, 4.36, 11.19], [3.23, 3.51, 12.49], [0.29, 0.64, 12.51], [2.27, 1.42, 13.9], [5.15, 4.46, 13.8], [0.32, 2.27, 15.29], [3.09, 5.26, 15.33], [5.22, 0.11, 16.59], [2.48, 3.08, 16.68], [0.34, 4.1, 18.08], [3.13, 0.98, 18.07], [5.23, 1.99, 19.45], [2.44, 4.97, 19.51], [0.34, 5.97, 20.86], [3.13, 2.84, 20.9], [5.24, 3.84, 22.21], [2.44, 0.7, 22.34], [5.22, 9.87, 2.74], [2.46, 6.91, 2.87], [0.35, 12.05, 4.18], [3.13, 9.06, 4.2], [5.24, 8.09, 5.54], [2.45, 11.21, 5.58], [0.34, 10.24, 6.96], [3.13, 7.23, 7.0], [5.23, 6.27, 8.36], [2.47, 9.4, 8.36], [0.4, 8.45, 9.68], [3.16, 11.62, 9.74], [2.35, 7.63, 11.17], [5.24, 10.44, 11.16], [3.18, 9.84, 12.58], [1.56, 5.4, 12.28], [2.56, 7.4, 13.72], [5.19, 10.44, 13.94], [0.32, 8.3, 15.04], [3.01, 11.27, 15.46], [5.21, 6.25, 16.7], [2.42, 9.22, 16.74], [0.32, 10.2, 18.04], [3.11, 7.09, 18.13], [5.24, 8.1, 19.5], [2.44, 11.09, 19.54], [0.34, 12.08, 20.88], [3.12, 8.94, 20.91], [5.24, 9.94, 22.21], [2.44, 6.81, 22.34], [1.89, 3.08, 2.25], [4.67, 1.55, 3.28], [3.72, 5.18, 3.65], [0.96, 3.68, 4.66], [1.88, 1.25, 5.13], [4.64, 5.83, 6.09], [3.72, 3.39, 6.49], [0.94, 1.87, 7.47], [1.84, 5.54, 7.92], [4.65, 4.04, 8.95], [3.77, 1.64, 9.48], [0.81, 6.17, 10.26], [1.88, 3.65, 10.62], [3.77, 5.81, 12.21], [1.0, 2.93, 12.85], [6.4, 0.08, 14.2], [3.7, 2.97, 14.69], [0.91, 4.41, 15.84], [1.82, 0.84, 16.19], [4.68, 2.36, 17.07], [3.69, 4.82, 17.57], [0.92, 0.26, 18.6], [1.88, 2.7, 18.98], [4.64, 4.26, 19.96], [3.72, 0.59, 20.4], [0.93, 2.1, 21.44], [1.89, 4.58, 21.79], [4.68, 0.02, 22.83], [1.89, 9.19, 2.24], [4.67, 7.65, 3.28], [3.72, 11.28, 3.64], [0.94, 9.79, 4.66], [1.86, 7.36, 5.1], [4.63, 11.94, 6.08], [3.74, 9.5, 6.47], [0.94, 7.99, 7.47], [1.85, 11.65, 7.89], [4.65, 10.16, 8.89], [3.67, 7.65, 9.27], [0.95, 12.23, 10.31], [1.95, 9.91, 10.6], [4.5, 8.3, 11.57], [4.06, 12.4, 13.97], [1.14, 9.14, 12.86], [1.75, 11.42, 13.44], [4.65, 6.67, 14.46], [3.67, 9.05, 14.81], [0.82, 10.56, 15.76], [1.9, 7.04, 16.19], [4.63, 8.49, 17.21], [3.72, 10.94, 17.63], [0.89, 6.36, 18.56], [1.84, 8.82, 19.0], [4.63, 10.36, 19.99], [3.71, 6.68, 20.42], [0.91, 8.2, 21.42], [1.88, 10.68, 21.8], [4.67, 6.13, 22.84], [5.01, 1.46, 12.11]]}, "run_times": ["search for forms and paths on the learned potential PET-MAD, 3 runs (95 to 143 atoms): 31 to 6,555 s each on 16 vCPUs (AMD EPYC, AMD EPYC 9755, Intel Xeon).", "r²SCAN relaxations of forms, paths and saddles in the DFT code, 28 runs (95 to 143 atoms): 14 to 170 s each on one H100.", "force constants on the learned potential PET-MAD, from which DFT's optimiser starts, 24 runs (95 to 143 atoms): 32 to 287 s each on 8 vCPUs (AMD EPYC, AMD EPYC 9755, Intel Xeon).", "search for forms and paths on the learned potential PET-MAD, 24 runs (95 to 143 atoms): 1 to 1,430 s each on 8 vCPUs (AMD EPYC, AMD EPYC 9755, Intel Xeon).", "r²SCAN single point, with a search for lower electronic states, in the DFT code, 8 runs (143 atoms): 40 to 54 s each on one H100.", "PBEsol stresses of the perfect crystal, for its lattice, in the DFT code (8 atoms): 54 s on 16 vCPUs (AMD EPYC).", "PBEsol single point, with a search for lower electronic states, in the DFT code, 4 runs (143 atoms): 20 to 32 s each on one H100.", "RPBE stresses of the perfect crystal, for its lattice, in the DFT code (8 atoms): 49 s on 16 vCPUs (AMD EPYC).", "RPBE single point, with a search for lower electronic states, in the DFT code, 4 runs (143 atoms): 20 to 25 s each on one H100.", "r²SCAN single point, with a search for lower electronic states, in the DFT code (144 atoms): 32 s on one H200.", "PBEsol single point, with a search for lower electronic states, in the DFT code (144 atoms): 21 s on one H200.", "RPBE single point, with a search for lower electronic states, in the DFT code (144 atoms): 19 s on one H200.", "r²SCAN relaxations of forms, paths and saddles in the DFT code, 9 runs (95 atoms): 125 to 848 s each on 8 vCPUs (AMD EPYC 9755).", "r²SCAN single point, with a search for lower electronic states, in the DFT code, 9 runs (95 to 96 atoms): 413 to 1,145 s each on 8 vCPUs (AMD EPYC, AMD EPYC 9755).", "PBEsol single point, with a search for lower electronic states, in the DFT code, 7 runs (95 to 96 atoms): 172 to 369 s each on 8 vCPUs (AMD EPYC, AMD EPYC 9755).", "RPBE single point, with a search for lower electronic states, in the DFT code, 7 runs (95 to 96 atoms): 156 to 426 s each on 8 vCPUs (AMD EPYC, AMD EPYC 9755)."]}